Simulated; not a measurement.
{"material": "amorphous SiO₂/largely crystalline HfO₂ with an oxide layer of 75% Ge and 25% B", "family": "dipole layers between amorphous silica and largely crystalline hafnia", "design": {"dopant": "Ge", "codopant": "B", "share": 25}, "added_cations_1e14_per_cm2": {"B": 1.81, "Ge": 5.44}, "method": "Learned potentials made this structure. NEP89 quenched the two films, and PET-MAD relaxed them, and then, with every mass set to 25 u, melted the middle of the stack at 5000 K, held it at 3200 K for 4.5 ps, cooled it to 1400 K in 9 ps and then to 100 K, and relaxed it. r²SCAN at 500 eV (PAW, Γ point, dipole correction) then relaxed it for up to 12 steps, towards 0.12 eV/Å. Atoms tagged 0 stayed where the potentials put them, and those tagged 2 moved as one body. The undoped stacks' and crystalline oxides' values were calculated beforehand in the DFT code, with the same PAW files. A threshold shift is the vacuum step of a blank, which is the same stack with a layer of HfO₂, less this stack's.", "check_against_measurements": "This method missed its check: for six elements, differences between mean shifts were 0.32 V off, where 0.25 was allowed and predicting no change gives 0.44. That supports a large change's direction, and not its size. The other quantities are unchecked. No measured shift was compared for B. No measured shift was compared for Ge.", "limits": "There is no silicon channel, gate metal or fixed charge, and the layer was put at the interface by hand. The potentials have no explicit long-range electrostatics. PET-MAD's energies favour large dipoles more than r²SCAN's do, so it probably exaggerates differences between layers. The slab's free faces can set its gap. The melt's height is fixed by an assumed volume for each oxide, which the added thickness mostly repeats.", "note": "This is one small glass. Its step scatters from glass to glass by 0.6 to 1.2 V, depending on the layer, so only the mean of many is a prediction. A state's shares are as the DFT code divides it among the atoms, and another division would give other shares.", "zero_of_the_shifts": "The blank only adds HfO₂ to HfO₂, which should shift nothing, yet its vacuum step lies 0.26 ± 0.05 V from that of the stack with no layer, for an unknown cause. So the zero of these shifts is unsure by about that much, and those from the blank were mostly more negative than the measured ones. This layer's mean shift is negative from the blank and positive from the stack with no layer, so the calculation doesn't show which way it moves a threshold.", "threshold_shift_of_all_cells_V": {"mean": -0.161, "standard_error": 0.087, "cells": 124, "mean_from_the_stack_with_no_layer": 0.099}, "r2SCAN": {"vacuum_step_hafnia_less_silica_eV": -1.633, "slab_gap_eV": 4.428, "highest_filled_state_shares": {"Si": 0.0, "O": 0.95, "Hf": 0.05, "Ge": 0.0, "B": 0.0}, "lowest_empty_state_shares": {"Si": 0.02, "O": 0.59, "Hf": 0.19, "Ge": 0.19, "B": 0.01}, "threshold_shift_V": 0.028, "largest_force_left_eV_per_angstrom": 0.051, "dopants": {"B": {"effective_coordination_number": 2.99, "oxygen_bond_angstrom": 1.376, "share_of_its_oxygens_on_Si": 0.17, "share_of_its_oxygens_on_Hf": 0.67}, "Ge": {"effective_coordination_number": 4.26, "oxygen_bond_angstrom": 1.776, "share_of_its_oxygens_on_Si": 0.22, "share_of_its_oxygens_on_Hf": 0.61}}, "Si_O_Si_bridges": 44, "oxygens_on_one_Si": 8, "O_O_bonds": 0}, "structure_from_the_learned_potentials": {"cell_angstrom": [10.5, 10.5, 29.0], "elements": "Si Si O O Si O O Si O Si Si Si O O O O Si Si O O O O Si O O O O O Si O Si O O O O O Si O Si O Si O O O O O O O O O Si O Si Si Si Si O Si O O O O O Si Si O O O O O O Si O Hf O Hf O O O O O O O O O Hf O Hf Hf O O O O O O Hf Hf O Hf Hf O O O O O O Hf Hf O Hf Hf Hf O O Hf O Hf O O Hf O Hf O O Hf Hf O Hf O O O O O O Hf O O O O Hf O Hf O O Ge O Ge O O Ge Ge B O B O O O O O O O O O Ge O O Ge", "tags": "01100001000110100010110101011010010101101011100000010111000111101101010122212111112121121221121211112112222111212221222222221211222111221122111111111111111111111111111", "positions_angstrom": [[4.136, 7.156, 6.29], [7.155, 9.856, 12.104], [7.678, 3.195, 11.254], [8.192, 3.64, 8.608], [0.783, 10.255, 5.942], [3.46, 0.611, 8.974], [5.888, 6.121, 8.508], [4.057, 6.498, 11.651], [10.328, 5.417, 7.887], [1.398, 2.364, 6.435], [1.23, 7.497, 5.861], [7.418, 4.584, 15.274], [8.265, 9.489, 10.95], [1.045, 3.868, 6.011], [2.559, 2.877, 9.987], [9.166, 0.664, 8.807], [3.33, 0.616, 7.366], [4.938, 7.411, 8.905], [4.75, 6.525, 13.122], [4.761, 0.127, 6.827], [7.91, 0.346, 13.175], [6.813, 3.745, 13.958], [5.347, 4.935, 7.486], [3.357, 0.833, 11.519], [4.253, 4.158, 8.396], [4.762, 7.385, 10.492], [7.31, 9.97, 7.043], [1.339, 6.572, 9.839], [9.334, 8.293, 10.8], [4.71, 5.647, 6.171], [8.769, 3.633, 10.098], [0.608, 2.029, 7.816], [0.932, 1.259, 5.306], [1.086, 0.66, 10.042], [3.703, 7.352, 7.849], [3.815, 5.028, 10.976], [5.804, 9.42, 7.111], [5.02, 2.681, 10.636], [9.579, 5.714, 11.936], [8.168, 1.87, 6.661], [10.481, 1.489, 9.21], [9.794, 10.191, 6.538], [6.609, 8.468, 12.763], [5.956, 0.279, 11.509], [9.791, 5.082, 18.17], [0.265, 6.257, 5.418], [1.03, 7.616, 7.49], [5.348, 8.243, 6.043], [2.071, 10.156, 6.96], [5.714, 8.797, 8.615], [7.937, 3.423, 7.035], [10.028, 2.651, 10.209], [8.584, 0.428, 7.285], [2.584, 1.244, 10.17], [3.945, 3.745, 9.973], [1.292, 7.187, 11.349], [6.418, 3.913, 6.858], [10.377, 4.962, 6.324], [2.784, 7.264, 5.433], [2.735, 7.381, 11.95], [0.378, 8.54, 11.313], [9.348, 5.097, 10.452], [1.703, 2.421, 19.047], [0.256, 6.779, 8.655], [4.855, 1.454, 11.728], [6.782, 5.522, 11.986], [2.973, 2.084, 6.737], [9.517, 7.675, 9.289], [0.846, 8.879, 5.091], [0.61, 6.029, 12.271], [8.918, 4.305, 6.08], [7.476, 4.161, 12.538], [3.524, 0.288, 23.845], [10.144, 7.286, 22.382], [6.01, 2.037, 22.082], [8.709, 5.485, 19.712], [6.008, 5.536, 22.089], [4.776, 7.335, 20.219], [4.964, 2.376, 18.184], [4.127, 8.423, 18.053], [7.983, 8.027, 17.754], [1.219, 2.124, 14.539], [0.759, 9.034, 22.089], [1.507, 8.928, 18.104], [0.756, 5.537, 22.095], [2.78, 4.861, 16.727], [9.644, 10.013, 17.969], [2.231, 2.037, 23.474], [8.664, 2.114, 19.688], [8.773, 3.785, 23.85], [8.733, 2.042, 21.886], [8.989, 0.776, 15.319], [9.749, 0.377, 20.216], [3.486, 2.043, 21.89], [2.896, 9.105, 15.686], [10.144, 3.786, 22.379], [3.55, 1.823, 19.754], [6.846, 6.069, 19.059], [8.936, 9.083, 16.39], [10.153, 2.436, 15.812], [6.009, 9.035, 22.086], [2.147, 7.355, 20.167], [10.018, 3.717, 20.219], [3.485, 9.034, 21.893], [3.522, 3.786, 23.848], [8.731, 5.535, 21.893], [2.23, 5.535, 23.478], [3.082, 9.068, 19.815], [1.125, 0.857, 16.439], [8.837, 9.054, 19.644], [2.23, 9.035, 23.477], [0.916, 0.51, 18.482], [8.773, 0.289, 23.84], [8.771, 7.286, 23.852], [7.479, 9.034, 23.474], [9.581, 7.282, 20.187], [10.147, 0.286, 22.373], [6.331, 3.785, 23.899], [3.481, 5.535, 21.892], [7.481, 2.037, 23.47], [3.521, 7.285, 23.847], [4.897, 0.287, 22.375], [6.334, 0.288, 23.9], [1.081, 3.784, 23.906], [3.293, 5.835, 19.872], [7.479, 5.535, 23.477], [3.898, 3.878, 15.396], [5.867, 4.29, 18.503], [1.084, 0.287, 23.9], [1.081, 7.288, 23.909], [6.331, 7.287, 23.902], [1.948, 4.922, 18.711], [4.591, 0.207, 20.284], [1.93, 0.168, 20.214], [4.893, 3.786, 22.374], [8.733, 9.032, 21.891], [4.455, 3.842, 20.175], [4.309, 5.523, 18.022], [0.759, 2.038, 22.086], [4.894, 7.284, 22.376], [1.105, 3.701, 16.707], [6.054, 7.903, 18.628], [5.606, 10.089, 17.056], [9.932, 2.27, 18.028], [6.485, 6.782, 13.215], [6.913, 9.195, 19.742], [4.539, 2.357, 14.872], [6.024, 1.826, 15.669], [8.818, 7.154, 11.869], [0.533, 3.803, 18.502], [6.067, 1.272, 17.326], [1.919, 1.362, 15.413], [3.129, 0.407, 18.114], [8.09, 0.102, 14.497], [0.068, 8.302, 15.681], [4.873, 2.075, 13.21], [7.534, 9.496, 15.075], [8.989, 4.651, 12.98], [7.445, 1.268, 18.341], [3.308, 1.172, 15.448], [2.12, 6.56, 16.213], [7.239, 6.19, 14.735], [7.432, 3.711, 19.704], [3.851, 9.837, 16.933], [6.594, 4.413, 16.658], [8.872, 3.907, 15.528], [1.594, 8.182, 16.491]]}, "structure_after_r2SCAN": {"cell_angstrom": [10.5, 10.5, 29.0], "elements": "Si Si O O Si O O Si O Si Si Si O O O O Si Si O O O O Si O O O O O Si O Si O O O O O Si O Si O Si O O O O O O O O O Si O Si Si Si Si O Si O O O O O Si Si O O O O O O Si O Hf O Hf O O O O O O O O O Hf O Hf Hf O O O O O O Hf Hf O Hf Hf O O O O O O Hf Hf O Hf Hf Hf O O Hf O Hf O O Hf O Hf O O Hf Hf O Hf O O O O O O Hf O O O O Hf O Hf O O Ge O Ge O O Ge Ge B O B O O O O O O O O O Ge O O Ge", "tags": "01100001000110100010110101011010010101101011100000010111000111101101010122212111112121121221121211112112222111212221222222221211222111221122111111111111111111111111111", "positions_angstrom": [[4.136, 7.156, 6.29], [7.152, 9.884, 12.075], [7.657, 3.214, 11.241], [8.192, 3.64, 8.608], [0.783, 10.255, 5.942], [3.46, 0.611, 8.974], [5.888, 6.121, 8.508], [4.04, 6.497, 11.641], [10.328, 5.417, 7.887], [1.398, 2.364, 6.435], [1.23, 7.497, 5.861], [7.376, 4.631, 15.241], [8.26, 9.49, 10.932], [1.045, 3.868, 6.011], [2.545, 2.88, 9.975], [9.166, 0.664, 8.807], [3.33, 0.616, 7.366], [4.938, 7.411, 8.905], [4.75, 6.541, 13.102], [4.761, 0.127, 6.827], [7.921, 0.373, 13.134], [6.766, 3.808, 13.923], [5.347, 4.935, 7.486], [3.353, 0.848, 11.513], [4.253, 4.158, 8.396], [4.742, 7.386, 10.487], [7.31, 9.97, 7.043], [1.332, 6.568, 9.843], [9.325, 8.292, 10.791], [4.71, 5.647, 6.171], [8.766, 3.636, 10.096], [0.608, 2.029, 7.816], [0.932, 1.259, 5.306], [1.082, 0.657, 10.038], [3.703, 7.352, 7.849], [3.794, 5.024, 10.975], [5.804, 9.42, 7.111], [5.017, 2.684, 10.585], [9.575, 5.717, 11.932], [8.168, 1.87, 6.661], [10.479, 1.492, 9.21], [9.794, 10.191, 6.538], [6.592, 8.501, 12.73], [5.954, 0.31, 11.493], [9.738, 5.084, 18.129], [0.265, 6.257, 5.418], [1.03, 7.616, 7.49], [5.348, 8.243, 6.043], [2.071, 10.156, 6.96], [5.714, 8.797, 8.615], [7.937, 3.423, 7.035], [10.017, 2.646, 10.215], [8.584, 0.428, 7.285], [2.576, 1.247, 10.162], [3.928, 3.75, 9.96], [1.281, 7.188, 11.351], [6.418, 3.913, 6.858], [10.377, 4.962, 6.324], [2.784, 7.264, 5.433], [2.722, 7.377, 11.953], [0.366, 8.54, 11.31], [9.351, 5.098, 10.451], [1.654, 2.445, 19.005], [0.256, 6.779, 8.655], [4.848, 1.479, 11.694], [6.778, 5.561, 11.94], [2.973, 2.084, 6.737], [9.512, 7.673, 9.282], [0.846, 8.879, 5.091], [0.601, 6.034, 12.279], [8.918, 4.305, 6.08], [7.452, 4.198, 12.51], [3.446, 0.292, 23.799], [10.066, 7.289, 22.336], [5.932, 2.04, 22.036], [8.662, 5.493, 19.671], [5.93, 5.539, 22.043], [4.719, 7.338, 20.173], [4.945, 2.404, 18.132], [4.115, 8.485, 18.017], [7.939, 8.034, 17.718], [1.167, 2.185, 14.464], [0.681, 9.038, 22.044], [1.509, 8.975, 18.002], [0.679, 5.54, 22.049], [2.739, 4.906, 16.68], [9.619, 10.004, 17.916], [2.153, 2.041, 23.428], [8.624, 2.124, 19.629], [8.695, 3.788, 23.804], [8.656, 2.045, 21.84], [8.966, 0.803, 15.293], [9.672, 0.385, 20.172], [3.409, 2.047, 21.844], [2.903, 9.146, 15.615], [10.066, 3.79, 22.333], [3.51, 1.844, 19.69], [6.803, 6.075, 19.04], [8.902, 9.074, 16.347], [10.115, 2.477, 15.752], [5.931, 9.039, 22.04], [2.091, 7.366, 20.104], [9.965, 3.724, 20.174], [3.407, 9.038, 21.847], [3.444, 3.789, 23.802], [8.653, 5.539, 21.848], [2.152, 5.538, 23.432], [3.023, 9.078, 19.766], [1.101, 0.901, 16.358], [8.784, 9.063, 19.595], [2.152, 9.038, 23.431], [0.882, 0.533, 18.39], [8.695, 0.292, 23.794], [8.693, 7.29, 23.806], [7.401, 9.038, 23.428], [9.524, 7.291, 20.138], [10.069, 0.29, 22.327], [6.254, 3.788, 23.854], [3.404, 5.539, 21.846], [7.403, 2.041, 23.424], [3.444, 7.289, 23.801], [4.819, 0.29, 22.33], [6.256, 0.292, 23.854], [1.004, 3.788, 23.86], [3.235, 5.845, 19.83], [7.401, 5.538, 23.431], [3.861, 3.931, 15.35], [5.826, 4.315, 18.468], [1.006, 0.291, 23.854], [1.003, 7.292, 23.864], [6.253, 7.29, 23.856], [1.901, 4.944, 18.659], [4.529, 0.223, 20.233], [1.87, 0.166, 20.129], [4.815, 3.789, 22.328], [8.655, 9.036, 21.846], [4.4, 3.853, 20.128], [4.263, 5.55, 17.983], [0.681, 2.041, 22.04], [4.816, 7.287, 22.33], [1.071, 3.735, 16.653], [6.013, 7.902, 18.597], [5.569, 10.158, 16.948], [9.894, 2.283, 17.966], [6.48, 6.816, 13.17], [6.859, 9.191, 19.709], [4.5, 2.419, 14.805], [5.993, 1.908, 15.599], [8.815, 7.158, 11.866], [0.494, 3.815, 18.44], [6.045, 1.324, 17.241], [1.884, 1.423, 15.327], [3.102, 0.486, 18.029], [8.084, 0.124, 14.46], [0.044, 8.342, 15.598], [4.864, 2.167, 13.144], [7.515, 9.522, 15.03], [8.968, 4.66, 12.966], [7.428, 1.282, 18.254], [3.269, 1.232, 15.348], [2.104, 6.605, 16.148], [7.217, 6.238, 14.702], [7.387, 3.712, 19.653], [3.825, 9.882, 16.886], [6.552, 4.464, 16.624], [8.822, 3.944, 15.497], [1.581, 8.234, 16.386]]}, "run_times": ["melt and quench of 2 cells with the learned potential PET-MAD, 64 runs (167 atoms): 2,628 to 5,734 s each on 4 vCPUs (AMD EPYC, Intel Xeon).", "r²SCAN relaxation, 127 runs (167 atoms): 89 to 947 s each on 16 vCPUs (AMD EPYC, Intel Xeon).", "HSE06 single point, 4 runs (167 atoms): 550 to 1,149 s each on 16 vCPUs (AMD EPYC, Intel Xeon)."]}